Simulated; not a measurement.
{"compound": "HfCl4", "formula": "Cl4Hf", "g_per_mol": 320.3, "ligands_with_charges_guessed_from_their_bond_lengths": {"Cl": "[Cl-]"}, "crystal": "The start is a measured structure (Niewa and Jacobs, 1995, Zeitschrift fuer Kristallographie (149,1979-) 210 687; COD 8104039). As it's used here, it's in P2/c and is made of endless chains, with 2 Cl4Hf in a primitive cell.", "method": "Plane-wave PAW DFT in VASP 6.6.1, at 520 eV, without spin–orbit coupling. rev-vdW-DF2 relaxed the crystal, with its cell and in its starting symmetry unless a mode at Γ proved clearly unstable, and the free molecule. r²SCAN-D4, r²SCAN+rVV10 and, in all but the dearest crystals, PBE0-D4 are single points on those structures. The compound is taken to stay this crystal and to evaporate whole: melting, other crystal forms, the loss of a ligand and decomposition weren't calculated, so a value doesn't show that it can be sublimed. Each molecule is in a cube that keeps it over 9 Å from its images, with a dipole correction. The crystal's k-mesh is 3×3×2 for its energies, in a primitive cell of 6.2×6.3×7.3 Å. PBE0's exact exchange is cut off at 7 Å in both phases. No other size of molecule was tried in the vapour. Every method shares rev-vdW-DF2's harmonic vibrations. The crystal has no thermal expansion or disorder, which overstates the entropy of sublimation and the pressure. The gas is ideal, with one conformer and any mirror image. Above its melting point the real pressure is the liquid's, which is lower. The vibrations come from finite differences, of 0.007 Å in the gas and 0.015 Å in the crystal, in a cell of 60 atoms at one k-point, with Phonopy and no dipole–dipole correction. Imaginary modes count as real, and none as under 8 cm⁻¹.", "known_errors": ["In a check against measurements, rev-vdW-DF2 met our marks for enthalpies and temperatures, but missed our mark for changes between like compounds. They're mostly halides, carbonyls, cyclopentadienyls and β-diketonates, with no amide or alkoxide. Some vibrations, single points and gases' shapes were redone after its first scores.", "On 69 measured crystals the enthalpy's mean error was 13% in rev-vdW-DF2, 13% in r²SCAN-D4, 19% in r²SCAN+rVV10 and 11% in PBE0-D4, with biases of +8%, +3%, +17% and +3%. Part of that is the measurements', as two of one compound differ by 13% on average, in the 39 that have several. In rev-vdW-DF2 the change between 92 like pairs was off by 14 kJ/mol (81% of its mean size), with the right sign in 40 of the 53 changes of 10 kJ/mol or more.", "On 29, the kelvins at which a measured pressure is reached were off by 8%, 12%, 8% and 12%, in that order of methods, and the pressures by a mean 1.0, 1.6, 1.0 and 1.7 powers of ten. For the 16 metal-organics, hypothetical packings included, log10 of the calculated pressure over the measured one averaged +1.2, +1.9, +0.1 and +2.4, and 9 M(acac)3's entropies of sublimation were 12 to 20% too high, which r²SCAN+rVV10's high enthalpies offset.", "Hypothetical packings were off by 24% in 25 enthalpies and 15% in 6 temperatures, in rev-vdW-DF2. The worst temperature, ZrBr4's, was off by -44%.", "A second DFT program, our DFT code, repeated 44 early crystals' static energies on the same structures. It differed by a mean 1.5% in r²SCAN+rVV10, but was always lower in rev-vdW-DF2: by 4 to 7% for compounds with carbon, and by up to 18% for halides.", "In small crystals, 680 eV (six tested) or finer grids (five) moved the static energies by 0.6% at most. Another 3 Å on the least vacuum and the mesh's least repeat (eleven) moved them by up to 0.3%, or 2% in SbI3. A larger cell for the vibrations moved six crystals' entropies by up to 1.6%, and their lowest optical modes by up to 7%, but in 39 whose first cell had forces of over 0.04 eV/Å it moved the entropy by up to 6%, and in 17 of those a low mode by 10 to 58%. ", "For a random 30 early molecules of over 35 atoms, a longer search of the gas's shapes, from another seed, gained at most 0.6 kJ/mol (0.3% of the static energy). "], "spin": {"net_unpaired_electrons": "0", "about": "No other spin of the crystal's own molecule was calculated."}, "sublimation": [{"change": "HfCl4, crystal → HfCl4, gas", "static_energy_kJ_per_mol": {"rev-vdW-DF2": 101.2, "r²SCAN-D4": 90.0, "r²SCAN+rVV10": 108.9, "PBE0-D4": 91.5, "range": "18.9 kJ/mol, 19% of their mean size"}, "enthalpy_at_298_K_kJ_per_mol": {"rev-vdW-DF2": 96.4, "r²SCAN-D4": 85.1, "r²SCAN+rVV10": 104.0, "PBE0-D4": 86.7, "range": "18.9 kJ/mol, 20% of their mean size"}, "entropy_at_298_K_and_1_bar_J_per_mol_K": 189, "zero_point_change_kJ_per_mol": -2.9}, {"change": "2 HfCl4, crystal → Hf2Cl8 (the dimer), gas", "static_energy_kJ_per_mol": {"rev-vdW-DF2": 171.3, "r²SCAN-D4": 147.9, "r²SCAN+rVV10": 179.5, "PBE0-D4": 151.2, "range": "31.6 kJ/mol, 19% of their mean size"}, "enthalpy_at_298_K_kJ_per_mol": {"rev-vdW-DF2": 166.4, "r²SCAN-D4": 143.0, "r²SCAN+rVV10": 174.6, "PBE0-D4": 146.3, "range": "31.6 kJ/mol, 20% of their mean size"}, "entropy_at_298_K_and_1_bar_J_per_mol_K": 258, "zero_point_change_kJ_per_mol": -3.6}], "vapour_pressure_over_the_crystal": {"°C": [25, 75, 125, 175], "log10_Pa": {"rev-vdW-DF2": [-2.0, 0.4, 2.2, 3.6], "r²SCAN-D4": [0.0, 2.1, 3.7, 4.9], "r²SCAN+rVV10": [-3.4, -0.7, 1.2, 2.7], "PBE0-D4": [-0.3, 1.9, 3.5, 4.7], "range": [3.4, 2.8, 2.5, 2.2]}, "K_at_which_it_is_133_Pa_(1_Torr)": {"rev-vdW-DF2": 396, "r²SCAN-D4": 349, "r²SCAN+rVV10": 428, "PBE0-D4": 356, "range": "79 K, 21% of their mean size"}, "share_of_the_molecules_there": {"HfCl4": {"rev-vdW-DF2": 1.0, "r²SCAN-D4": 1.0, "r²SCAN+rVV10": 1.0, "PBE0-D4": 1.0}, "Hf2Cl8 (the dimer)": {"rev-vdW-DF2": 2.5e-06, "r²SCAN-D4": 9.5e-06, "r²SCAN+rVV10": 1.1e-05, "PBE0-D4": 7.5e-06}}}, "parts_of_the_first_static_energy_kJ_per_mol": {"the_D4_term_of_r²SCAN-D4": 28.8, "the_D4_term_of_PBE0-D4": 64.9}, "in_rev-vdW-DF2": {"crystal": {"density_g_per_cm3": 3.934, "lowest_optical_modes_at_Γ_cm-1": "41 55 71 80 85 89 90 96 107 115 122 124", "space_group": "P2/c", "hall_symbol": "-P 2yc", "cell_Å_and_degrees": [6.296, 7.348, 6.171, 90.0, 108.718, 90.0], "fractional_sites": "Hf 0.5000 0.3359 0.7500; Cl 0.7288 0.3911 0.4958; Cl 0.2446 0.1349 0.5181"}, "gas": {"HfCl4": {"search": "The learned potential OrbMol-v2 relaxed 24 shaken starts, with its groups turned and its ligands swung about the metal. DFT relaxed the shape that it has in the crystal's start, and the potential's lowest. They ended within 0.3 kJ/mol.", "net_unpaired_electrons": 0, "ligand_atoms_at_bonding_distance": "Hf has 4 Cl", "dipole_D": 0.0, "symmetry_within_0.3_Å": {"symmetry_number": 12}, "lowest_modes_cm-1": "100 100 100 101 101 375 388 388 388", "structure_Å": "Hf 0.000 0.000 0.000; Cl 0.916 1.498 -1.492; Cl 1.687 -1.176 1.041; Cl -1.228 1.143 1.580; Cl -1.374 -1.465 -1.129"}, "Hf2Cl8 (the dimer)": {"search": "The learned potential OrbMol-v2 relaxed 40 shaken starts, with its groups turned and its ligands swung about the metal. DFT relaxed the shape that it has in the crystal's start, and the potential's lowest. They ended within 0.3 kJ/mol.", "net_unpaired_electrons": 0, "ligand_atoms_at_bonding_distance": "Hf has 5 Cl (×2)", "dipole_D": 0.0, "symmetry_within_0.3_Å": {"symmetry_number": 2}, "lowest_modes_cm-1": "7 24 44 47 72 75 85 93 110 115 124 125", "structure_Å": "Hf -1.129 1.449 -0.827; Hf 1.129 -1.449 0.827; Cl -2.657 2.088 0.778; Cl 0.312 3.152 -1.413; Cl -2.491 1.400 -2.695; Cl 2.657 -2.088 -0.778; Cl -0.312 -3.152 1.413; Cl 2.491 -1.400 2.695; Cl -0.549 -0.917 -1.189; Cl 0.549 0.917 1.189"}}}, "run_times": ["rev-vdW-DF2 relaxation of a crystal and its cell in VASP (10 atoms): 86 s on 16 vCPUs (AMD EPYC).", "rev-vdW-DF2 force constants of a crystal by finite differences in VASP (60 atoms): 598 s on 16 vCPUs (AMD EPYC).", "phonons and free energies from the force constants, in Phonopy (10 atoms): 2 s on 4 vCPUs (AMD EPYC).", "single points on a crystal, up to r²SCAN+rVV10, in VASP (10 atoms): 87 s on 16 vCPUs (AMD EPYC).", "single points on a crystal, up to PBE0, in VASP (10 atoms): 308 s on 16 vCPUs (AMD EPYC).", "a search of a molecule's shapes, with the learned potential OrbMol-v2, 2 runs (5 to 10 atoms): 16 to 26 s each on 8 vCPUs (AMD EPYC).", "rev-vdW-DF2 relaxation of a molecule in VASP, 4 runs (5 to 10 atoms): 95 to 592 s each on 16 vCPUs (AMD EPYC).", "rev-vdW-DF2 force constants of a molecule by finite differences in VASP, 2 runs (5 to 10 atoms): 454 to 586 s each on 16 vCPUs (AMD EPYC).", "single points on a molecule, up to r²SCAN+rVV10, in VASP, 2 runs (5 to 10 atoms): 143 to 334 s each on 16 vCPUs (AMD EPYC).", "single points on a molecule, up to PBE0, in VASP, 2 runs (5 to 10 atoms): 117 to 144 s each on 16 vCPUs (AMD EPYC)."]}